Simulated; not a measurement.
{"formula": "CsYCdSe3", "space_group": "Cmcm", "property": "the band gap in the modified Becke–Johnson potential, a semilocal stand-in for a hybrid", "method": {"name": "the mBJ potential, starting from the crystal as relaxed in r²SCAN+rVV10", "program": "VASP 6.6.1", "run_in": "mBJ", "in_general": "Tran and Blaha's potential (2009) is made for gaps. It is self-consistent on the ground state's structure and magnetic order, without spin–orbit coupling. In our tests against measured gaps, it erred by 0.2 eV without bias for 29 common s–p semiconductors, where r²SCAN was 0.55 too low. mBJ averaged 0.7 too low for wide-gap insulators, 0.4 for empty d shells and 1.3 for copper(I). Open d shells can be far off. VASP gives the potential and its levels, and our own scripts find the band edges.", "caveats": ["The authors of mBJ fitted its two parameters to the measured band gaps of 23 solids, and this crystal may have been among them."]}, "values": {"band_gap_in_mBJ_in_eV": 2.98, "excess_of_the_least_direct_gap_over_the_band_gap_in_mBJ_in_eV": 0.09}, "structure": {"cell": {"a": 4.247, "b": 15.82, "c": 11.094}, "sites": [["Cs", "4c", 0, 0.2571, 0.25], ["Y", "4a", 0, 0, 0], ["Cd", "4c", 0, 0.5431, 0.25], ["Se", "4c", 0, 0.9407, 0.25], ["Se", "8f", 0, 0.379, 0.5444]], "relaxed_in": "r²SCAN+rVV10", "starting_structure": "a measured one from the Crystallography Open Database"}, "notes_on_the_results": {"notes": ["Band gap in mBJ, by VASP, on the structure that r²SCAN+rVV10 gave: 2.98 eV, indirect, from Γ to the zone-boundary point k = (0, 1, 0). The least direct gap is 3.07 eV, at the zone-boundary point k = (0, 1, 0). Here k is in the reciprocal axes of the conventional cell.", "The potential's strength c, which follows from the cell's mean of |∇ρ|/ρ, is 1.26. Becke and Johnson's own potential has c = 1.", "Band gap in r²SCAN+rVV10 itself, by our DFT code in the ground state: 2.66 eV, indirect, from Γ to the zone-boundary point k = (0, 1, 0)."]}, "run_times": {"this_calculation": ["VASP, mBJ ground state and band-edge search (12 atoms, 24 k-points): 2.5 min on 16 vCPUs (AMD EPYC)."]}}